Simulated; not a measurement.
{"formula": "Ca3AuGa2", "space_group": "Cmmm", "property": "relaxed structure and formation energy", "method": {"name": "r²SCAN", "program": "dft", "known_error": "On alloys and other crystals with few anions or none in our tests, it missed measured formation enthalpies by 0.05 eV per atom and volumes by 1.5% on average. Its competing phases and elements may have used any of our builds. Put on one zero, their energies agreed within 0.13 meV per atom in nine of ten, but about one magnetic run in fifty ended in another state."}, "notes": ["A learned potential took the relaxation's first steps, and DFT finished it. No distortion of lower symmetry was looked for, except any that an order of spins or orbitals brings, so the crystal may be unstable against one.", "The values with spin–orbit coupling rest on a further run, with no atom moved. All the others leave it out.", "The hull is built from a list of measured and predicted phases of these elements, in the same method. Most of those were relaxed by a learned potential and then loosely by DFT, which in a few left the potential's cell as it was.", "In our tests the cohesive energies of 22 transition metals missed by 0.4 eV per atom on average, and a compound carries its elements' errors in proportion.", "The states at the Fermi level are averaged over about 0.1 eV.", "A label such as Ca1 counts that element's sites, in the structure's order.", "The formation energy is relative to fcc Ca, fcc Au and α-Ga.", "Our list of phases has no other structure of this formula, so none was compared."], "caution": "Some of these results are doubtful; see the notes after them.", "values": {"formation_energy_eV_per_atom": -0.59, "energy_above_hull_meV_per_atom": 51, "cohesive_energy_eV_per_atom": 3.15, "band_gap_eV": 0.0, "states_at_fermi_level_per_eV_per_atom": 0.49, "unenhanced_sommerfeld_coefficient_mJ_per_K2_per_mol_of_atoms": 1.15, "density_g_per_cm3": 5.26, "volume_Å3_per_atom": 24.03, "magnetic_order": "none", "formation_energy_with_spin_orbit_eV_per_atom": -0.591, "band_gap_with_spin_orbit_eV": 0.0, "states_at_fermi_level_with_spin_orbit_per_eV_per_atom": 0.5, "dimensions_of_bonding": 3, "is_polar": false, "nearest_neighbours_Å": {"Ca–Au": 3.09, "Ca–Ga": 3.12}, "neighbours": {"Ca1": "4 Au at 3.14 Å, 4 Ga at 3.27 Å and 6 Ca (4 at 3.57 and 2 at 3.64 Å)", "Ca2": "2 Au at 3.09 Å, 6 Ga (2 at 3.12 and 4 at 3.15 Å) and 4 Ca (2 at 3.57 and 2 at 3.64 Å)", "Au": "8 Ca (4 at 3.09 and 4 at 3.14 Å) [cube]", "Ga": "8 Ca (2 at 3.12, 4 at 3.15 and 2 at 3.27 Å)"}, "shortest_distances_of_other_pairs_Å": {"Ga–Ga": 3.44, "Au–Au": 3.64, "Au–Ga": 3.73}, "lowest_mixture_of_other_formulas": [{"formula": "CaGa", "space_group": "Cmcm", "share_of_atoms": 0.458, "formation_energy_eV_per_atom": -0.534, "structure_is_from": "the Materials Project"}, {"formula": "Ca5Au4", "space_group": "P2_1/c", "share_of_atoms": 0.375, "formation_energy_eV_per_atom": -0.795, "structure_is_from": "the Materials Project"}, {"formula": "Ca3Ga5", "space_group": "Cmcm", "share_of_atoms": 0.167, "formation_energy_eV_per_atom": -0.588, "structure_is_from": "the Materials Project"}], "energy_above_that_mixture_meV_per_atom": 51}, "structure": {"cell": {"a": 5.112, "b": 15.49, "c": 3.642}, "sites": [["Ca", "2a", 0, 0, 0], ["Ca", "4i", 0, 0.3391, 0], ["Au", "2c", 0.5, 0, 0.5], ["Ga", "4j", 0, 0.1756, 0.5]], "relaxed_in": "r²SCAN", "before_relaxation": {"source": "a calculated one from the Alexandria database", "space_group": "Cmmm", "cell": {"a": 5.143, "b": 15.571, "c": 3.687}, "sites": [["Ca", "2a", 0, 0, 0], ["Ca", "4i", 0, 0.3385, 0], ["Au", "2c", 0.5, 0, 0.5], ["Ga", "4j", 0, 0.1755, 0.5]]}}, "notes_on_the_results": {"notes": ["In a separate calculation of its elastic constants at 0 K, a strain lowered the structure's energy, so it came out mechanically unstable. These values are for it undistorted.", "No lower state came from starting with parallel or opposed spins."]}, "run_times": {"relaxation_and_ground_state": ["The learned potential PET-MAD, first guess at the structure, which DFT may not use (6 atoms): 10 s on 4 vCPUs (AMD EPYC).", "r²SCAN single point, 8 runs: from 8 s (6 atoms, 240 k-points, light settings) to 32 s (12 atoms, 120 k-points, spin-polarised, light settings) on 4 vCPUs (AMD EPYC), summing to 2.2 min.", "r²SCAN single point, 3 runs (12 atoms, 144 k-points, spin-polarised, light settings): 12 to 13 s each on 16 vCPUs (AMD EPYC), summing to 38 s.", "r²SCAN relaxation (6 atoms, 270 k-points, 6 steps): 22 s on 4 vCPUs (AMD EPYC).", "r²SCAN relaxation (6 atoms, 640 k-points, 4 steps): 10 s on 16 vCPUs (AMD EPYC).", "r²SCAN single point with band energies (6 atoms, 320 k-points, bands at 254 k-points): 8 s on 16 vCPUs (AMD EPYC).", "r²SCAN single point with density of states (6 atoms, 140 k-points, 1,120-point k-mesh for the density of states): 24 s on 4 vCPUs (AMD EPYC).", "r²SCAN+SOC single point with density of states (6 atoms, 140 k-points, 1,120-point k-mesh for the density of states): 26 s on 16 vCPUs (AMD EPYC).", "Together these used 34 vCPU-minutes."]}}